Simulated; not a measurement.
{"material": "amorphous SiO₂/largely crystalline HfO₂ with an oxide layer of 50% Ga and 50% Ti", "family": "dipole layers between amorphous silica and largely crystalline hafnia", "design": {"dopant": "Ga", "codopant": "Ti", "share": 50}, "added_cations_1e14_per_cm2": {"Ga": 3.63, "Ti": 3.63}, "method": "Learned potentials made this structure. NEP89 quenched the two films, and PET-MAD relaxed them, and then, with every mass set to 25 u, melted the middle of the stack at 5000 K, held it at 3200 K for 4.5 ps, cooled it to 1400 K in 9 ps and then to 100 K, and relaxed it. r²SCAN at 500 eV (PAW, Γ point, dipole correction) then relaxed it for up to 12 steps, towards 0.12 eV/Å. Atoms tagged 0 stayed where the potentials put them, and those tagged 2 moved as one body. The undoped stacks' and crystalline oxides' values were calculated beforehand in the DFT code, with the same PAW files. A threshold shift is the vacuum step of a blank, which is the same stack with a layer of HfO₂, less this stack's.", "check_against_measurements": "This method missed its check: for six elements, differences between mean shifts were 0.32 V off, where 0.25 was allowed and predicting no change gives 0.44. That supports a large change's direction, and not its size. The other quantities are unchecked. No measured shift was compared for Ga. Measured with Ti alone, in other stacks: about +0.25 V for 1 nm of its oxide (Maeng et al., Applied Physics Letters 96, 082905, 2010).", "limits": "There is no silicon channel, gate metal or fixed charge, and the layer was put at the interface by hand. The potentials have no explicit long-range electrostatics. PET-MAD's energies favour large dipoles more than r²SCAN's do, so it probably exaggerates differences between layers. The slab's free faces can set its gap. The melt's height is fixed by an assumed volume for each oxide, which the added thickness mostly repeats.", "note": "This is one small glass. Its step scatters from glass to glass by 0.6 to 1.2 V, depending on the layer, so only the mean of many is a prediction. A state's shares are as the DFT code divides it among the atoms, and another division would give other shares.", "zero_of_the_shifts": "The blank only adds HfO₂ to HfO₂, which should shift nothing, yet its vacuum step lies 0.26 ± 0.05 V from that of the stack with no layer, for an unknown cause. So the zero of these shifts is unsure by about that much, and those from the blank were mostly more negative than the measured ones.", "threshold_shift_of_all_cells_V": {"mean": 0.102, "standard_error": 0.063, "cells": 127, "mean_from_the_stack_with_no_layer": 0.364}, "r2SCAN": {"vacuum_step_hafnia_less_silica_eV": -2.216, "slab_gap_eV": 3.285, "highest_filled_state_shares": {"O": 0.96, "Si": 0.03, "Hf": 0.0, "Ti": 0.0, "Ga": 0.01}, "lowest_empty_state_shares": {"O": 0.22, "Si": 0.0, "Hf": 0.06, "Ti": 0.71, "Ga": 0.0}, "threshold_shift_V": 0.272, "largest_force_left_eV_per_angstrom": 0.105, "dopants": {"Ga": {"effective_coordination_number": 3.89, "oxygen_bond_angstrom": 1.838, "share_of_its_oxygens_on_Si": 0.57, "share_of_its_oxygens_on_Hf": 0.29}, "Ti": {"effective_coordination_number": 4.33, "oxygen_bond_angstrom": 1.875, "share_of_its_oxygens_on_Si": 0.25, "share_of_its_oxygens_on_Hf": 0.62}}, "Si_O_Si_bridges": 39, "oxygens_on_one_Si": 18, "O_O_bonds": 0}, "structure_from_the_learned_potentials": {"cell_angstrom": [10.5, 10.5, 29.0], "elements": "O O O O O Si Si O Si Si Si Si O O O O O O Si O O O Si O Si Si O Si Si O O O O O O Si O O O O Si O O O O Si Si Si O O O Si Si Si O O O O O O O Si O O O Si O O Si Si O O Hf Hf O Hf Hf O Hf O O O O O Hf O O O O Hf O O Hf Hf Hf Hf Hf O Hf O O Hf Hf O O O O O O O O Hf O O Hf O Hf O O O O O Hf O O Hf O O O O O Hf O O O O Hf O Hf O O O Hf O O Ti Ga Ti Ti O O O O O Ga O O O O O O Ti O O Ga Ga", "tags": "1110001010101101001111000100110001011100111010110101001111011100011100002121211222111211111221211111222121112222222222212111111221222111211212221111111111111111111111", "positions_angstrom": [[6.95, 0.55, 9.531], [1.518, 7.943, 9.921], [6.47, 9.352, 11.897], [3.056, 2.138, 5.369], [9.836, 2.84, 7.662], [6.588, 8.017, 8.619], [10.072, 5.486, 15.737], [6.633, 6.939, 7.415], [2.617, 9.149, 10.082], [5.746, 5.693, 6.927], [4.668, 6.101, 13.553], [9.728, 3.36, 6.108], [8.759, 9.563, 10.649], [0.3, 2.691, 14.25], [7.892, 8.933, 8.464], [1.878, 10.286, 10.961], [4.562, 0.267, 6.537], [6.863, 2.815, 7.602], [7.677, 8.445, 11.242], [2.306, 1.558, 12.888], [2.544, 3.073, 15.168], [6.806, 7.531, 10.148], [1.737, 2.535, 6.203], [1.404, 1.349, 7.279], [3.181, 6.99, 6.782], [1.903, 6.477, 9.346], [0.522, 5.616, 8.611], [4.098, 9.515, 7.403], [9.933, 2.306, 10.995], [3.453, 9.686, 18.261], [2.936, 9.624, 8.555], [5.341, 8.984, 8.292], [10.031, 4.957, 6.233], [10.338, 1.108, 12.029], [1.696, 6.51, 6.381], [1.284, 0.408, 12.321], [3.948, 8.723, 10.934], [1.112, 9.848, 13.526], [3.284, 7.019, 8.417], [5.412, 4.876, 8.288], [2.021, 10.2, 18.862], [0.442, 1.995, 9.749], [5.21, 4.59, 13.37], [1.871, 3.975, 6.972], [3.134, 6.279, 13.061], [6.883, 3.196, 6.007], [2.05, 5.599, 12.097], [1.867, 2.872, 13.706], [3.531, 8.483, 6.28], [1.948, 4.101, 12.703], [0.426, 2.668, 5.247], [4.997, 8.674, 12.178], [5.512, 3.273, 8.402], [0.095, 1.511, 8.235], [9.354, 1.64, 16.872], [8.411, 7.46, 12.242], [2.475, 5.507, 10.513], [9.538, 3.953, 16.004], [6.562, 4.777, 5.878], [5.165, 1.939, 14.573], [8.421, 2.25, 10.442], [8.345, 10.24, 9.198], [9.449, 0.382, 8.137], [4.343, 6.039, 6.202], [8.344, 2.953, 5.4], [6.863, 1.82, 10.544], [5.739, 2.838, 9.931], [4.501, 9.532, 13.462], [0.892, 5.282, 7.073], [4.426, 1.811, 6.16], [4.299, 2.592, 7.583], [5.72, 2.302, 5.312], [7.368, 1.742, 23.323], [0.635, 2.694, 19.688], [2.115, 0.598, 23.742], [0.267, 7.866, 19.682], [3.867, 1.748, 23.322], [5.582, 9.405, 19.816], [5.886, 10.386, 14.622], [2.112, 5.852, 23.75], [0.364, 3.002, 21.744], [9.115, 8.291, 23.692], [5.455, 6.773, 19.92], [7.985, 3.841, 18.025], [1.898, 5.227, 18.115], [5.619, 0.598, 23.746], [8.977, 6.484, 16.436], [4.738, 6.575, 15.098], [9.41, 1.619, 19.559], [5.552, 0.008, 17.883], [9.058, 9.359, 19.98], [0.362, 5.527, 21.935], [3.862, 7.002, 23.32], [5.477, 5.3, 18.296], [9.115, 9.659, 22.213], [4.275, 2.941, 16.21], [7.183, 7.95, 19.6], [5.924, 4.064, 19.821], [7.6, 2.796, 19.696], [0.047, 6.166, 18.464], [9.112, 5.85, 23.753], [0.364, 1.744, 23.323], [5.616, 9.663, 22.217], [1.868, 1.225, 19.259], [5.614, 5.854, 23.749], [2.11, 9.272, 20.22], [7.218, 6.36, 18.225], [0.936, 3.348, 17.763], [7.367, 0.276, 21.925], [5.614, 3.04, 23.697], [9.116, 3.036, 23.705], [2.114, 9.665, 22.214], [2.111, 8.293, 23.686], [0.364, 8.253, 21.733], [7.365, 6.999, 23.322], [0.364, 0.28, 21.927], [9.114, 4.409, 22.23], [7.374, 2.999, 21.744], [5.611, 8.294, 23.692], [1.2, 0.737, 16.038], [3.865, 8.254, 21.734], [5.993, 3.961, 16.556], [7.707, 2.833, 16.236], [2.147, 6.93, 19.366], [0.602, 9.512, 18.375], [8.928, 0.037, 18.255], [1.103, 5.602, 16.208], [7.369, 8.248, 21.736], [3.864, 5.526, 21.937], [8.901, 6.873, 19.994], [3.868, 0.28, 21.93], [5.615, 4.414, 22.227], [2.116, 3.039, 23.697], [6.823, 0.952, 16.266], [7.077, 1.075, 18.816], [4.272, 7.074, 17.743], [0.363, 7.001, 23.319], [7.441, 9.085, 17.851], [3.874, 8.015, 19.577], [9.113, 0.593, 23.743], [9.201, 4.204, 20.09], [7.366, 5.526, 21.936], [2.112, 4.412, 22.226], [3.866, 3.002, 21.74], [10.042, 8.092, 14.621], [8.857, 5.513, 18.656], [9.931, 7.094, 13.064], [0.425, 2.362, 16.216], [8.587, 8.309, 15.804], [9.939, 3.709, 11.783], [5.026, 9.465, 16.162], [0.758, 6.519, 12.075], [6.433, 1.719, 12.103], [4.408, 1.565, 17.53], [3.954, 7.886, 16.07], [7.775, 3.182, 14.175], [3.692, 4.442, 17.595], [5.419, 7.159, 12.582], [9.614, 9.61, 16.462], [7.364, 9.037, 14.742], [9.765, 5.495, 14.1], [0.88, 9.492, 15.295], [1.846, 4.297, 19.99], [2.241, 8.507, 15.81], [9.419, 3.756, 13.501], [6.052, 3.011, 13.323]]}, "structure_after_r2SCAN": {"cell_angstrom": [10.5, 10.5, 29.0], "elements": "O O O O O Si Si O Si Si Si Si O O O O O O Si O O O Si O Si Si O Si Si O O O O O O Si O O O O Si O O O O Si Si Si O O O Si Si Si O O O O O O O Si O O O Si O O Si Si O O Hf Hf O Hf Hf O Hf O O O O O Hf O O O O Hf O O Hf Hf Hf Hf Hf O Hf O O Hf Hf O O O O O O O O Hf O O Hf O Hf O O O O O Hf O O Hf O O O O O Hf O O O O Hf O Hf O O O Hf O O Ti Ga Ti Ti O O O O O Ga O O O O O O Ti O O Ga Ga", "tags": "1110001010101101001111000100110001011100111010110101001111011100011100002121211222111211111221211111222121112222222222212111111221222111211212221111111111111111111111", "positions_angstrom": [[6.924, 0.534, 9.517], [1.522, 7.924, 9.932], [6.452, 9.326, 11.936], [3.056, 2.138, 5.369], [9.836, 2.84, 7.662], [6.588, 8.017, 8.619], [9.997, 5.415, 15.729], [6.633, 6.939, 7.415], [2.62, 9.134, 10.074], [5.746, 5.693, 6.927], [4.614, 6.067, 13.537], [9.728, 3.36, 6.108], [8.735, 9.576, 10.655], [0.254, 2.652, 14.249], [7.892, 8.933, 8.464], [1.887, 10.268, 10.967], [4.562, 0.267, 6.537], [6.863, 2.815, 7.602], [7.667, 8.45, 11.247], [2.277, 1.516, 12.915], [2.493, 3.019, 15.175], [6.799, 7.544, 10.152], [1.737, 2.535, 6.203], [1.404, 1.349, 7.279], [3.181, 6.99, 6.782], [1.906, 6.464, 9.338], [0.522, 5.616, 8.611], [4.098, 9.515, 7.403], [9.914, 2.263, 10.999], [3.394, 9.611, 18.265], [2.936, 9.624, 8.555], [5.341, 8.984, 8.292], [10.031, 4.957, 6.233], [10.324, 1.066, 12.034], [1.696, 6.51, 6.381], [1.271, 0.367, 12.324], [3.955, 8.697, 10.91], [1.081, 9.792, 13.517], [3.284, 7.019, 8.417], [5.412, 4.876, 8.288], [1.95, 10.096, 18.854], [0.426, 1.984, 9.754], [5.149, 4.55, 13.373], [1.871, 3.975, 6.972], [3.08, 6.251, 13.051], [6.883, 3.196, 6.007], [2.02, 5.551, 12.072], [1.824, 2.839, 13.71], [3.531, 8.483, 6.28], [1.926, 4.056, 12.698], [0.426, 2.668, 5.247], [4.975, 8.633, 12.17], [5.512, 3.273, 8.402], [0.095, 1.511, 8.235], [9.271, 1.563, 16.847], [8.388, 7.457, 12.248], [2.474, 5.48, 10.5], [9.452, 3.891, 16.002], [6.562, 4.777, 5.878], [5.144, 1.914, 14.588], [8.395, 2.198, 10.472], [8.336, 10.243, 9.193], [9.449, 0.382, 8.137], [4.343, 6.039, 6.202], [8.344, 2.953, 5.4], [6.828, 1.788, 10.542], [5.732, 2.828, 9.931], [4.448, 9.472, 13.458], [0.892, 5.282, 7.073], [4.426, 1.811, 6.16], [4.299, 2.592, 7.583], [5.72, 2.302, 5.312], [7.293, 1.604, 23.316], [0.558, 2.583, 19.681], [2.04, 0.46, 23.735], [0.209, 7.756, 19.669], [3.792, 1.611, 23.315], [5.521, 9.301, 19.811], [5.845, 10.341, 14.586], [2.037, 5.714, 23.743], [0.29, 2.864, 21.736], [9.04, 8.154, 23.684], [5.393, 6.672, 19.929], [7.922, 3.736, 18.024], [1.816, 5.112, 18.108], [5.545, 0.46, 23.738], [8.926, 6.427, 16.436], [4.677, 6.54, 15.081], [9.343, 1.513, 19.528], [5.478, -0.059, 17.863], [8.986, 9.243, 19.964], [0.288, 5.389, 21.928], [3.788, 6.864, 23.313], [5.423, 5.218, 18.3], [9.041, 9.522, 22.206], [4.224, 2.889, 16.212], [7.125, 7.856, 19.583], [5.861, 3.962, 19.82], [7.528, 2.69, 19.684], [-0.019, 6.052, 18.472], [9.038, 5.712, 23.746], [0.29, 1.607, 23.316], [5.542, 9.525, 22.21], [1.794, 1.113, 19.286], [5.54, 5.716, 23.742], [2.038, 9.148, 20.202], [7.164, 6.263, 18.224], [0.843, 3.241, 17.764], [7.293, 0.139, 21.918], [5.54, 2.902, 23.69], [9.041, 2.899, 23.698], [2.039, 9.528, 22.206], [2.037, 8.155, 23.679], [0.289, 8.115, 21.726], [7.291, 6.861, 23.315], [0.289, 0.142, 21.92], [9.04, 4.271, 22.223], [7.3, 2.862, 21.737], [5.536, 8.156, 23.685], [1.126, 0.667, 16.042], [3.791, 8.116, 21.726], [5.94, 3.903, 16.559], [7.634, 2.76, 16.215], [2.099, 6.815, 19.338], [0.535, 9.409, 18.366], [8.85, -0.057, 18.224], [1.032, 5.5, 16.202], [7.295, 8.111, 21.728], [3.789, 5.388, 21.93], [8.842, 6.765, 19.999], [3.794, 0.142, 21.922], [5.54, 4.276, 22.22], [2.042, 2.902, 23.69], [6.771, 0.864, 16.259], [7.006, 0.982, 18.804], [4.276, 7.038, 17.728], [0.288, 6.863, 23.312], [7.379, 8.987, 17.837], [3.818, 7.916, 19.559], [9.039, 0.455, 23.736], [9.122, 4.09, 20.097], [7.292, 5.388, 21.929], [2.037, 4.275, 22.219], [3.792, 2.864, 21.733], [10.006, 8.03, 14.607], [8.788, 5.409, 18.663], [9.9, 7.033, 13.042], [0.343, 2.278, 16.199], [8.539, 8.247, 15.765], [9.91, 3.668, 11.786], [4.965, 9.432, 16.126], [0.705, 6.436, 12.046], [6.376, 1.676, 12.098], [4.357, 1.514, 17.526], [3.91, 7.849, 16.058], [7.723, 3.121, 14.159], [3.636, 4.387, 17.598], [5.378, 7.11, 12.565], [9.559, 9.545, 16.436], [7.315, 8.995, 14.726], [9.702, 5.441, 14.094], [0.827, 9.42, 15.282], [1.77, 4.182, 19.989], [2.183, 8.457, 15.844], [9.366, 3.7, 13.49], [5.996, 2.976, 13.308]]}, "run_times": ["melt and quench of 2 cells with the learned potential PET-MAD, 64 runs (166 atoms): 3,446 to 5,649 s each on 4 vCPUs (AMD EPYC).", "r²SCAN relaxation, 128 runs (166 atoms): 92 to 744 s each on 16 vCPUs (AMD EPYC, Intel Xeon).", "HSE06 single point, 4 runs (166 atoms): 446 to 1,304 s each on 16 vCPUs (AMD EPYC, Intel Xeon)."]}